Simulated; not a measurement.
{"formula": "K2CaZr(C2O4)4·8H2O", "space_group": "I-4", "property": "electric field gradients and quadrupole couplings", "method": {"name": "r²SCAN+rVV10", "program": "dft", "known_error": "In our tests on 74 crystals, 83 quadrupole couplings of various elements lay typically 10% from the measured ones, and within 25% four times in five, though small ones can be far off."}, "notes": ["The gradients are for atoms at rest. Vzz is the tensor's principal value of largest size. A coupling is the size of eQVzz/h, for the isotope's tabulated quadrupole moment Q (Stone, IAEA, INDC(NDS)-0833, 2021). A site's number counts its element's sites in the structure's order.", "Our tests had no ²H. Where water or a CH₃, NH₃ or NH₄ group turns, a measured coupling is an average, and can be far smaller.", "The remaining notes are on the crystal's structure and ground state.", "The gap in r²SCAN+rVV10 is typically 20 to 30% too narrow, by our tests."], "caution": "Some of these results are doubtful; see the notes after them.", "structure": {"cell": {"a": 11.294, "c": 8.66}, "sites": [["K", "2a", 0, 0, 0], ["K", "2c", 0, 0.5, 0.25], ["Ca", "2b", 0, 0, 0.5], ["Zr", "2d", 0, 0.5, 0.75], ["H", "8g", 0.0911, 0.2459, 0.2624], ["H", "8g", 0.0917, 0.7413, 0.9906], ["H", "8g", 0.1684, 0.7499, 0.1394], ["H", "8g", 0.1678, 0.2509, 0.1123], ["C", "8g", 0.0015, 0.2782, 0.5465], ["C", "8g", 0.0072, 0.7685, 0.7122], ["O", "8g", 0.0035, 0.2062, 0.4386], ["O", "8g", 0.005, 0.687, 0.8154], ["O", "8g", 0.0066, 0.3899, 0.5367], ["O", "8g", 0.016, 0.8755, 0.7341], ["O", "8g", 0.1469, 0.2951, 0.2057], ["O", "8g", 0.1478, 0.792, 0.044]], "relaxed_in": "r²SCAN+rVV10", "starting_structure": "a measured one from the Crystallography Open Database"}, "values": {"sites": {"K1": {"Vzz_1e21_V_per_m2": -1.85, "asymmetry": 0.0, "Vzz_axis": "along c", "isotope": "39K", "quadrupole_coupling_size_MHz": 2.7, "highest_NQR_line_MHz": 1.35}, "K2": {"Vzz_1e21_V_per_m2": -1.59, "asymmetry": 0.0, "Vzz_axis": "along c", "isotope": "39K", "quadrupole_coupling_size_MHz": 2.32, "highest_NQR_line_MHz": 1.16}, "Ca": {"Vzz_1e21_V_per_m2": 0.74, "asymmetry": 0.0, "isotope": "43Ca", "quadrupole_coupling_size_MHz": 0.729, "highest_NQR_line_MHz": 0.156}, "Zr": {"Vzz_1e21_V_per_m2": -1.31, "asymmetry": 0.0, "isotope": "91Zr", "quadrupole_coupling_size_MHz": 5.58, "highest_NQR_line_MHz": 1.68}, "H1": {"Vzz_1e21_V_per_m2": 3.81, "asymmetry": 0.11, "isotope": "2H", "quadrupole_coupling_size_MHz": 0.263, "highest_NQR_line_MHz": 0.205}, "H2": {"Vzz_1e21_V_per_m2": 3.88, "asymmetry": 0.11, "isotope": "2H", "quadrupole_coupling_size_MHz": 0.268, "highest_NQR_line_MHz": 0.209}, "H3": {"Vzz_1e21_V_per_m2": 3.42, "asymmetry": 0.13, "isotope": "2H", "quadrupole_coupling_size_MHz": 0.236, "highest_NQR_line_MHz": 0.185}, "H4": {"Vzz_1e21_V_per_m2": 3.47, "asymmetry": 0.12, "isotope": "2H", "quadrupole_coupling_size_MHz": 0.24, "highest_NQR_line_MHz": 0.187}, "C1": {"Vzz_1e21_V_per_m2": 3.74, "asymmetry": 0.34}, "C2": {"Vzz_1e21_V_per_m2": 3.75, "asymmetry": 0.48}, "O1": {"Vzz_1e21_V_per_m2": -13.3, "asymmetry": 0.32, "isotope": "17O", "quadrupole_coupling_size_MHz": 8.23, "highest_NQR_line_MHz": 2.42}, "O2": {"Vzz_1e21_V_per_m2": -10.3, "asymmetry": 0.92, "isotope": "17O", "quadrupole_coupling_size_MHz": 6.38, "highest_NQR_line_MHz": 1.71}, "O3": {"Vzz_1e21_V_per_m2": -10.2, "asymmetry": 0.83, "isotope": "17O", "quadrupole_coupling_size_MHz": 6.3, "highest_NQR_line_MHz": 1.71}, "O4": {"Vzz_1e21_V_per_m2": -13.8, "asymmetry": 0.14, "isotope": "17O", "quadrupole_coupling_size_MHz": 8.57, "highest_NQR_line_MHz": 2.56}, "O5": {"Vzz_1e21_V_per_m2": -13.3, "asymmetry": 0.86, "isotope": "17O", "quadrupole_coupling_size_MHz": 8.22, "highest_NQR_line_MHz": 2.23}, "O6": {"Vzz_1e21_V_per_m2": -13.5, "asymmetry": 0.83, "isotope": "17O", "quadrupole_coupling_size_MHz": 8.38, "highest_NQR_line_MHz": 2.28}}}, "ground_state": {"method": "r²SCAN+rVV10", "program": "dft", "energy_above_hull_meV_per_atom": 35, "magnetic_order": "none"}, "notes_on_the_results": {"notes": ["Where the asymmetry is near 1, Vzz's sign and axis say little."]}, "run_times": {"this_property": ["r²SCAN+rVV10 single point with electric field gradients (52 atoms, 96 k-points): 34 s on 16 vCPUs (AMD EPYC)."]}}